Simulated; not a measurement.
{"formula": "AuRhS2", "space_group": "C2/c", "property": "electric field gradients and quadrupole couplings", "method": {"name": "r²SCAN", "program": "dft", "known_error": "These runs use's own PAW data, which differ from the ground state's."}, "notes": ["The gradients are for atoms at rest. Vzz is the tensor's principal value of largest size. A coupling is the size of eQVzz/h, for the isotope's tabulated quadrupole moment Q (Stone, IAEA, INDC(NDS)-0833, 2021).", "Spin–orbit coupling is left out, which can move the gradients at and beside Au. In our tests it moved some heavy elements' by next to nothing, and Bi's in Bi₂Se₃ by over half."], "caution": "The crystal's structure or ground state is in some doubt; see the notes after the results.", "structure": {"cell": {"a": 14.077, "b": 3.55, "c": 6.176, "beta": 106.69}, "sites": [["Au", "4a", 0, 0, 0], ["Rh", "4c", 0.25, 0.25, 0], ["S", "8f", 0.1614, 0.237, 0.6109]], "relaxed_in": "r²SCAN", "starting_structure": "a calculated one from the Alexandria database"}, "values": {"sites": {"Au": {"Vzz_1e21_V_per_m2": -38.5, "asymmetry": 0.17, "Vzz_axis": "towards a neighbouring S", "isotope": "197Au", "quadrupole_coupling_size_MHz": 509, "highest_NQR_line_MHz": 256}, "Rh": {"Vzz_1e21_V_per_m2": 8.19, "asymmetry": 0.77}, "S": {"Vzz_1e21_V_per_m2": 4.23, "asymmetry": 0.47, "isotope": "33S", "quadrupole_coupling_size_MHz": 7.1, "highest_NQR_line_MHz": 3.68}}}, "ground_state": {"method": "r²SCAN", "program": "dft", "energy_above_hull_meV_per_atom": 70, "magnetic_order": "none"}, "notes_on_the_results": {"notes": ["By Löwdin's projections in the DFT code, Au's d orbitals hold 9.67 electrons, and dxy + dx²−y² − (dxz + dyz)/2 − dz² is +0.24, with z along the axis of Vzz. These counts move charge from anions to cations, so they compare only between sites with like neighbours, and to about 0.03 electron. A positive imbalance makes Vzz more positive, but uneven p orbitals, which aren't counted, often outweigh it.", "The gradient at Au is less sure than the known error says. Those of linear gold(I) were 11 to 38% too small, and those of square-planar gold(III) up to 1.9 mm/s off, most of all where the measured one is near zero.", "The remaining notes are on the crystal's structure and ground state.", "The crystal lies 70 meV per atom above another structure of this formula, one from OQMD in space group R-3m.", "In r²SCAN, a gap as narrow as this crystal's is often half the real one, or less."]}, "run_times": {"this_property": ["r²SCAN single point with electric field gradients (8 atoms, 288 k-points): 12 s on 4 vCPUs (Intel Xeon).", "r²SCAN single point (8 atoms, 288 k-points): 46 s on 4 vCPUs (Intel Xeon).", "Together these used 3.9 vCPU-minutes."]}}